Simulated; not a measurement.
{"formula": "NaSmS2", "space_group": "R-3m", "property": "phonon spectrum", "method": {"name": "harmonic phonons by finite displacements in r²SCAN", "program": "Our DFT code for the forces and phonopy 4.13 for the interpolation, with our own scripts for the force constants and sums", "known_error": "In our tests of r²SCAN on insulators without moments, the highest optical frequency at Γ, without any longitudinal shift, was typically 1.3% from the measured one (91 crystals) and the entropy at 298 K 1.2% (62), with nine in ten within about 6 and 4%, but one soft polar mode was 30% too low."}, "notes": ["The force constants are from frozen waves at 8 distinct wavevectors, on a superlattice that is at least 16 Å across.", "The LO–TO splitting is from Born charges and ε∞ found by perturbation theory in our DFT code with r²SCAN.", "The optical frequencies at Γ are without the shift of the longitudinal modes.", "The sums over the modes are given whether or not the crystal survives to each temperature, and leave out anharmonicity and thermal expansion.", "The sums also lack the part of the 4f electrons that are held in the core.", "An instability between the calculated wavevectors could be missed, as could a weak one to a uniform strain.", "The Debye temperature is that of a Debye spectrum with the same mean frequency, and can lie far from the usual one, which rests on the sound waves.", "The dispersion's lines are in the reciprocal axes of the conventional cell, and run from Γ up to the wave that doubles the primitive cell. A point with * is interpolated, which is least sure for the lowest branches, and can make a real mode imaginary. At ζ = 0 the longitudinal modes have their shift for that direction.", "Wavevectors q are in the reciprocal axes of the conventional cell.", "Our tests of these vibrations against measurement had no crystal with a partly filled 4f shell in the core.", "The remaining notes are on the crystal's structure and ground state.", "Sm is calculated as trivalent, with its 4f electrons held in the core, so their moment and levels are left out. Its PAW file is pslibrary's, regenerated with an added f projector that was set by agreement with VASP.", "Sm's empty 4f level may really lie below the conduction band, and narrow the gap.", "The gap in r²SCAN is usually too narrow, unless a real 4f level lies inside it."], "caution": "The crystal's structure or ground state is in some doubt; see the notes after the results.", "values": {"has_imaginary_modes": false, "highest_frequency_cm-1": 308, "optical_frequencies_at_gamma_cm-1": [117, 117, 175, 179, 179, 215, 215, 235, 270], "highest_longitudinal_frequency_at_gamma_cm-1": 308, "frequencies_at_zone_boundary_cm-1": {"q = (0, 0, 3/2)": [41, 41, 69, 113, 113, 174, 174, 182, 218, 218, 286, 291], "q = (0, 1/2, 1)": [69, 85, 120, 123, 153, 179, 201, 210, 211, 222, 245, 280], "q = (1/2, 0, 1/2)": [78, 85, 124, 143, 153, 160, 194, 217, 225, 227, 234, 278]}, "dispersion_cm-1": {"(ζ, 0, 0)": {"ζ = 0": [0, 0, 0, 117, 118, 175, 179, 215, 215, 235, 270, 308], "ζ = 3/8*": [75, 80, 123, 127, 154, 160, 190, 211, 218, 233, 243, 286], "ζ = 3/4": [56, 65, 100, 119, 142, 169, 192, 210, 212, 227, 262, 278], "ζ = 9/8*": [48, 53, 69, 114, 123, 174, 178, 210, 213, 217, 274, 291], "ζ = 3/2": [69, 85, 120, 123, 153, 179, 201, 210, 211, 222, 245, 280]}, "(ζ, ζ, 0)": {"ζ = 0": [0, 0, 0, 117, 118, 175, 179, 215, 215, 235, 270, 308], "ζ = 1/6*": [63, 76, 110, 125, 138, 164, 196, 210, 216, 231, 252, 291], "ζ = 1/4": [76, 101, 122, 136, 156, 160, 205, 214, 225, 232, 236, 275], "ζ = 1/3*": [75, 118, 119, 152, 154, 156, 208, 215, 218, 234, 237, 271], "ζ = 1/2": [69, 85, 120, 123, 153, 179, 201, 210, 211, 222, 245, 280]}, "(0, 0, ζ)": {"ζ = 0": [0, 0, 0, 117, 117, 179, 179, 206, 215, 215, 270, 298], "ζ = 3/8*": [15, 15, 25, 116, 116, 178, 178, 203, 215, 215, 273, 297], "ζ = 3/4*": [29, 29, 47, 115, 115, 177, 177, 194, 216, 216, 278, 295], "ζ = 9/8*": [38, 38, 63, 114, 114, 175, 175, 186, 218, 218, 283, 293], "ζ = 3/2": [41, 41, 69, 113, 113, 174, 174, 182, 218, 218, 286, 291]}}, "density_of_states": {"bin_width_cm-1": 20, "percent_of_modes": [0, 1, 3, 9, 4, 6, 11, 8, 8, 5, 19, 11, 5, 6, 4, 0]}, "mean_frequency_cm-1": 173, "mean_frequency_by_element_cm-1": {"Na": 145, "Sm": 110, "S": 218}, "debye_temperature_of_the_mean_frequency_K": 332, "widest_gap_cm-1": 0, "zero_point_energy_meV_per_atom": 32.2, "vibrational_free_energy_meV_per_atom": {"50 K": 32, "100 K": 28, "200 K": 10, "298 K": -19, "600 K": -150, "1000 K": -383}, "vibrational_entropy_J_per_K_mol_atoms": {"50 K": 3.1, "100 K": 10.5, "200 K": 23.6, "298 K": 32.6, "600 K": 49.4, "1000 K": 62.1}, "isochoric_heat_capacity_J_per_K_mol_atoms": {"50 K": 6.4, "100 K": 15.2, "200 K": 21.7, "298 K": 23.4, "600 K": 24.5, "1000 K": 24.8}, "isochoric_specific_heat_at_298_K_J_per_g_K": 0.394, "mean_on_site_force_constant_N_per_m": {"Na": 30, "Sm": 137, "S": 95}, "rms_displacement_along_one_axis_at_298_K_Å": {"Na": 0.136, "Sm": 0.088, "S": 0.092}, "rms_displacement_along_one_axis_at_0_K_Å": {"Na": 0.073, "Sm": 0.036, "S": 0.052}, "rms_displacement_by_axis_at_298_K_Å": {"Na": {"c": 0.125, "perpendicular to c": 0.141}, "Sm": {"c": 0.102, "perpendicular to c": 0.08}, "S": {"c": 0.096, "perpendicular to c": 0.09}}}, "structure": {"cell": {"a": 4.063, "c": 19.901}, "sites": [["Na", "3a", 0, 0, 0], ["Sm", "3b", 0, 0, 0.5], ["S", "6c", 0, 0, 0.2443]], "relaxed_in": "r²SCAN", "starting_structure": "a calculated one from the Materials Project"}, "ground_state": {"method": "r²SCAN", "program": "our DFT code", "energy_above_hull_meV_per_atom": 0, "magnetic_order_without_4f_moments": "none"}, "notes_on_the_results": {"notes": ["The zone's boundary is listed only where a wave doubles the cell. The softest mode there has 78% of its kinetic energy on Sm and 22% on S, and moves the atoms mostly perpendicular to c. Sm moves furthest.", "The spectrum has no gap wider than 6 cm⁻¹.", "The remaining notes are on the crystal's structure and ground state.", "Learned potentials relaxed some other structures of this formula and put them higher, and DFT didn't calculate them, so one may still be lower."]}, "run_times": {"this_property": ["Our DFT code, r²SCAN single point, 19 runs: from 8 s (4 atoms, 256 k-points) to 30 s (8 atoms, 128 k-points) on 4 vCPUs (AMD EPYC), summing to 6.6 min.", "Our DFT code, r²SCAN single point, 15 runs (16 atoms, 64 k-points): 10 to 16 s each on 16 vCPUs (AMD EPYC), summing to 3.5 min.", "Our DFT code, r²SCAN DFPT permittivity and Born charges with their ground state (4 atoms, 108 k-points, 256-point k-mesh for the field's response in a reduced basis, 400-point k-mesh for the sum of the electric susceptibility): 73 s on 4 vCPUs (AMD EPYC).", "phonopy, phonon spectrum and thermal properties from given force constants (4 atoms): 2 s on 4 vCPUs (Intel Xeon).", "phonopy, phonon density of states from given force constants (4 atoms): 2 s on 4 vCPUs (Intel Xeon).", "phonopy, phonon dispersion from given force constants (4 atoms): 2 s on 4 vCPUs (Intel Xeon).", "Together these used 87 vCPU-minutes."]}}